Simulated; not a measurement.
{"formula": "VN", "space_group": "I4_1md", "property": "piezoelectric response", "method": {"name": "r²SCAN, from the Berry phases and stresses of strained cells, the Born charges and the vibrations at Γ, at 0 K", "program": "dft", "known_error": "In our tests of r²SCAN on three crystals like wurtzite, d₃₃ was 2 to 20% from the measured one, and a soft crystal's coefficients, or those whose electrons' and atoms' parts largely cancel, can be much further off."}, "notes": ["The coefficients are the independent ones of one domain, in Voigt's notation, with x along a and y in the plane of a and b. e is for a held strain, and d for a free crystal. Both change sign in the inverted crystal."], "caution": "Some of these results are doubtful; see the notes after them.", "structure": {"cell": {"a": 2.672, "c": 9.495}, "sites": [["V", "4a", 0, 0, 0], ["N", "4a", 0, 0, 0.4177]], "relaxed_in": "r²SCAN", "starting_structure": "a guess, made by putting other elements into a known structure and scaling its cell"}, "values": {"largest_longitudinal_e_C_per_m2": null, "largest_longitudinal_d_pC_per_N": null, "largest_shear_d_pC_per_N": null, "size_of_hydrostatic_d_pC_per_N": null, "largest_longitudinal_g_mV_m_per_N": null, "largest_thickness_coupling_k2_percent": null, "largest_shear_thickness_coupling_k2_percent": null, "largest_clamped_film_e31f_C_per_m2": null, "largest_harvesting_figure_GPa": null, "e_C_per_m2": null, "d_pC_per_N": null}, "ground_state": {"method": "r²SCAN", "program": "dft", "energy_above_hull_meV_per_atom": 26, "magnetic_order": "none"}, "notes_on_the_results": {"notes": ["Those differ slightly, which adds to the error of any difference between the runs, and can by itself fail a check.", "The numbers that follow are only as calculated, and are too unsure to count as results. In r²SCAN the gap is only 0.10 eV, just under our limit of 0.1 eV, below which the response to a field may not be converged.", "Piezoelectric stress coefficients, with x along a and y in the plane of a and b: e₁₅ = −0.55, e₃₁ = 1.14 and e₃₃ = −2.43 C/m². Strain coefficients, for a free crystal, as calculated but too unsure to count: d₁₅ = −2.1, d₃₁ = 1.8 and d₃₃ = −4.2 pC/N.", "Elastic constants, with the atoms free and no field: C₁₁ = 836, C₁₂ = 139, C₁₃ = 145, C₃₃ = 700, C₄₄ = 258 and C₆₆ = 299 GPa.", "The longitudinal e is largest in size along c, at −2.43 C/m². Of that, −2.42 comes from the electrons with the atoms held, and −0.01 from the atoms' shifts.", "A plate's most nearly longitudinal thickness vibration has a coupling k² of up to 3.1%, with the plate's normal along c. Along it, the static permittivity with the cell held is 30.1, and the stiffness against stretching is 700 GPa. A shear thickness vibration's k² is up to 1.7%, with the normal along (x, y, z) = (0.61, 0.00, 0.79). Its motion is along (x, y, z) = (0.77, 0.00, −0.64), with an e of 1.33 C/m² in size and a stiffness at zero field of 307 GPa. The static permittivity along that normal is 38.2.", "In a film that its substrate holds in the plane, the transverse coefficient e₃₁,f, which is the charge on its faces for a stretch in the plane, is up to 1.64 C/m² in size, with the film's normal along c. With that normal, e₃₁,f is +1.64 C/m² for any stretch in the plane. Of the +1.64, +1.67 comes from the electrons with the atoms held, and −0.03 from the atoms' shifts. The harvesting figure e₃₁,f²/ε is up to 9.8 GPa, with the normal along c, where the film's relative permittivity is 31.0.", "In size, the largest longitudinal d is 4.2 pC/N, along c. The largest voltage coefficient g of a plate with electrodes on its faces, which is d over the free crystal's permittivity, both along its normal, is 15.0 mV m/N, along c. The largest shear coefficient of any cut is 4.3 pC/N in size, with the field along any direction 41° from c, and the shear in a plane that contains the field. The hydrostatic coefficient, which is the polarisation that an equal pressure on all sides gives, is 0.6 pC/N in size. For a field along the polar axis, in whichever sense gives the larger result, the least of the three principal strain coefficients is −1.8 pC/N.", "A run warned that its k-mesh is coarse for the Berry phase, since the states at two neighbouring points overlap by only 0.78. So e and the figures that follow from it may be off, by an amount that we haven't tested.", "The remaining notes are on the crystal's structure and ground state.", "The crystal lies 26 meV per atom above another structure of this formula, one from the Materials Project in space group P-6m2.", "In r²SCAN, a gap as narrow as this crystal's is often half the real one, or less."]}, "run_times": {"this_property": ["r²SCAN DFPT Γ-point phonons, permittivity and Born charges with their ground state (4 atoms, 1,125 k-points, further k-points of its own for the field's response): 20 s on 16 vCPUs (AMD EPYC).", "r²SCAN single point with Berry-phase polarisation, 2 runs (4 atoms, 17×17×17 k-mesh): 16 to 24 s each on 4 vCPUs (AMD EPYC).", "r²SCAN single point with Berry-phase polarisation (4 atoms, 17×17×17 k-mesh): 23 s on 16 vCPUs (AMD EPYC).", "r²SCAN single point with Berry-phase polarisation, 2 runs (4 atoms, 17×17×17 k-mesh): 48 to 73 s each on 4 vCPUs (AMD EPYC).", "Together these used 22 vCPU-minutes."]}}